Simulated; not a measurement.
{"formula": "Mg8IrAu2", "space_group": "C2/m", "property": "Bader charges", "method": {"name": "r²SCAN, with Bader's analysis of the density", "program": "our DFT code", "known_error": "In our tests on over 100 crystals, our DFT code's and VASP's mean charges of an element differed by 0.01 e in the median, and by about 0.3 e at most, in perchlorates, where our DFT code's match a calculation with all the electrons."}, "notes": ["A Bader charge is not an oxidation state: in a salt it's usually smaller, and in an alloy it also counts how the atoms share the space.", "Our own script averages the atoms' charges, and gives any maximum of the density on a bond between two like atoms of a non-metal or metalloid to those atoms.", "Electrons between the atoms, as in an electride, count as an atom's unless the density has a maximum there.", "The values leave out spin–orbit coupling."], "structure": {"cell": {"a": 15.081, "b": 4.553, "c": 6.569, "beta": 112.65}, "sites": [["Mg", "4i", 0.1056, 0, 0.4304], ["Mg", "4i", 0.1622, 0, 0.9285], ["Mg", "4i", 0.3188, 0, 0.7502], ["Mg", "4i", 0.4778, 0, 0.2127], ["Ir", "2a", 0, 0, 0], ["Au", "4i", 0.3175, 0, 0.3243]], "relaxed_in": "r²SCAN", "starting_structure": "a calculated one from the Alexandria database"}, "values": {"mean_charges_e": {"Mg": 1.49, "Ir": -5.05, "Au": -3.42}, "mean_basin_volumes_Å3": {"Mg": 7.1, "Ir": 57.0, "Au": 47.2}}, "ground_state": {"method": "r²SCAN", "program": "our DFT code", "energy_above_hull_meV_per_atom": 28, "magnetic_order": "none"}, "run_times": {"this_property": ["Our DFT code, r²SCAN single point with Bader charges (11 atoms, 480 k-points): 18 s on 16 vCPUs (Intel Xeon)."]}}